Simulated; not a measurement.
{"formula": "Ag3GaAl", "space_group": "Cmcm", "property": "Bader charges", "method": {"name": "r²SCAN, with Bader's analysis of the density", "program": "our DFT code", "known_error": "In our tests on over 100 crystals, our DFT code's and VASP's mean charges of an element differed by 0.01 e in the median, and by about 0.3 e at most, in perchlorates, where our DFT code's match a calculation with all the electrons."}, "notes": ["Sites are numbered by element in the order of the structure's list, and are given only where an element's atoms differ by 0.05 e or more.", "A Bader charge is not an oxidation state: in a salt it's usually smaller, and in an alloy it also counts how the atoms share the space.", "Our own script averages the atoms' charges, and gives any maximum of the density on a bond between two like atoms of a non-metal or metalloid to those atoms.", "Electrons between the atoms, as in an electride, count as an atom's unless the density has a maximum there."], "structure": {"cell": {"a": 4.347, "b": 13.542, "c": 5.721}, "sites": [["Ag", "4c", 0, 0.2072, 0.25], ["Ag", "8f", 0, 0.3914, -0.0005], ["Ga", "4c", 0, 0.0119, 0.25], ["Al", "4c", 0, 0.8166, 0.25]], "relaxed_in": "r²SCAN", "starting_structure": "a calculated one from the Alexandria database"}, "values": {"mean_charges_e": {"Ag": -0.38, "Ga": -0.07, "Al": 1.2}, "charges_of_unlike_sites_e": {"Ag1": -0.65, "Ag2": -0.24}, "mean_basin_volumes_Å3": {"Ag": 18.7, "Ga": 17.3, "Al": 10.7}}, "ground_state": {"method": "r²SCAN", "program": "our DFT code", "energy_above_hull_meV_per_atom": 81, "magnetic_order": "none"}, "run_times": {"this_property": ["Our DFT code, r²SCAN single point with Bader charges (10 atoms, 540 k-points): 38 s on 4 vCPUs (AMD EPYC)."]}}